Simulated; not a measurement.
{"formula": "K4Nb6O17", "space_group": "Pnma", "property": "the electronic and static permittivities, Born charges and optical vibrations at Γ", "method": {"name": "the dielectric response, starting from the crystal as relaxed in PBE0", "program": "our DFT code", "run_in": "PBE0", "by_quantity": ["birefringence: PBE0, of the electrons alone, at long wavelengths; in size", "refractive index: PBE0, of the electrons alone, at long wavelengths"], "in_general": "Perturbation theory gives the electronic permittivity and, except in most magnets, the Born charges. Where it can't take the ground state's functional, another stands in. Harmonic vibrations give the ions' part. Against measurements, r²SCAN's electronic permittivity was typically 5% off (HSE06's 2%), at worst 31% high or 66% low, and the top frequency 3%. Across 120 crystals, r²SCAN's static permittivity was typically 4% off below 20, and 21% above. Our DFT code gives the electrons' response and force constants. A repeat uses VASP. Our own scripts take slopes where runs give only forces or Berry phases, impose symmetry and sum rules, find the modes, and apply Gonze and Lee's formulas.", "caveats": ["Those differ slightly, which adds to the error of any difference between the runs, and can by itself fail a check."]}, "caution": "Some of these results are doubtful; see the notes after them.", "values": {"electronic_permittivity": 3.47, "static_permittivity": null, "refractive_index": 1.863, "birefringence": 0.156, "lowest_optical_vibration_at_Γ_in_cm⁻¹": null, "highest_vibration_at_Γ_without_the_longitudinal_shift_in_cm⁻¹": null, "highest_vibration_at_Γ_with_the_longitudinal_shift_in_cm⁻¹": null}, "structure": {"cell": {"a": 33.378, "b": 7.804, "c": 6.486}, "sites": [["K", "4c", 0.0183, 0.25, 0.2269], ["K", "4c", 0.0821, 0.25, 0.665], ["K", "4c", 0.218, 0.25, 0.3329], ["K", "4c", 0.2814, 0.25, 0.8344], ["Nb", "4c", 0.4051, 0.25, 0.3511], ["Nb", "4c", 0.4503, 0.25, 0.8073], ["Nb", "8d", 0.1258, 0.0074, 0.2269], ["Nb", "8d", 0.1737, 0.0029, 0.7825], ["O", "4c", 0.0017, 0.25, 0.6353], ["O", "4c", 0.1198, 0.25, 0.2043], ["O", "4c", 0.1682, 0.25, 0.7639], ["O", "4c", 0.3432, 0.25, 0.2741], ["O", "4c", 0.381, 0.25, 0.687], ["O", "4c", 0.429, 0.25, 0.1], ["O", "4c", 0.4538, 0.25, 0.5041], ["O", "8d", 0.0687, 0.512, 0.2989], ["O", "8d", 0.1087, 0.5132, 0.9018], ["O", "8d", 0.1486, 0.0023, 0.4842], ["O", "8d", 0.1782, 0.501, 0.0802], ["O", "8d", 0.2238, 0.5232, 0.7024]], "relaxed_in": "PBE0", "starting_structure": "a measured one from the Crystallography Open Database"}, "notes_on_the_results": {"notes": ["Our DFT code calculated the response to a field by perturbation theory in PBE0, for the relaxed crystal. The field's k-mesh was a little too coarse. So the response is corrected by two thirds of the change that r²SCAN shows from that mesh to a converged one, since HSE06's electronic permittivity changed by about that share in our tests. Uncorrected, its mean is 3.44.", "Electronic permittivity ε∞, with the ions held: 3.09 along a, 3.66 along b and 3.66 along c, with a mean of 3.47. Well below the gap and above the vibrations, the mean gives a refractive index of 1.863, and the birefringence is 0.156.", "Born charges in e, as means over directions, with their range over an element's sites: K +1.28 to +1.30, Nb +5.06 to +6.39, O −3.11 to −1.86.", "The run for the vibrations at Γ was stopped at our time limit, so neither they nor the static permittivity are given."], "on_the_method": {"caveats": ["Our DFT code calculated the response to a field by perturbation theory in PBE0, for the relaxed crystal. The field's k-mesh was a little too coarse. So the response is corrected by two thirds of the change that r²SCAN shows from that mesh to a converged one, since HSE06's electronic permittivity changed by about that share in our tests."]}}, "run_times": {"this_calculation": ["Our DFT code, PBE0 DFPT Γ-point phonons with their ground state, unfinished (108 atoms, 9 k-points): 17 h on 32 vCPUs (Intel Xeon).", "Our DFT code, PBE0 single point (108 atoms, 4 k-points): 6.3 min on 16 vCPUs (AMD EPYC).", "Our DFT code, PBE0 DFPT permittivity and Born charges with their ground state (108 atoms, 4 k-points): 52 min on 32 vCPUs (AMD EPYC).", "Our DFT code, r²SCAN DFPT permittivity and Born charges with their ground state (108 atoms, 4 k-points): 17 min on 16 vCPUs (AMD EPYC).", "Our DFT code, r²SCAN DFPT permittivity and Born charges with their ground state (108 atoms, 12 k-points, further k-points of its own for the field's response): 6.7 min on 16 vCPUs (Intel Xeon).", "Together these used 589 vCPU-hours."]}}